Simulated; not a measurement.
{"formula": "Ba4Y2Cu7O15", "space_group": "Cmmm", "property": "relaxed structure and formation energy", "method": {"name": "r²SCAN", "program": "dft", "known_error": "On oxides and halides in our tests, it missed measured formation enthalpies by 0.07 eV per atom and volumes by 1% on average. Its competing phases and elements may have used one too. Put on one zero, their energies agreed within 0.13 meV per atom in nine of ten, but about one magnetic run in fifty ended in another state."}, "notes": ["A learned potential took the relaxation's first steps, and DFT finished it. No distortion of lower symmetry was looked for, except any that an order of spins or orbitals brings, so the crystal may be unstable against one.", "The hull is built from a list of measured and predicted phases of these elements, in the same method. Most of those were relaxed by a learned potential and then loosely by DFT, which in a few left the potential's cell as it was.", "In our tests the cohesive energies of 22 transition metals missed by 0.4 eV per atom on average, and a compound carries its elements' errors in proportion.", "The states at the Fermi level are averaged over about 0.1 eV.", "A label such as Ba1 counts that element's sites, in the structure's order.", "The formation energy is relative to bcc Ba, hcp Y (ferromagnetic in r²SCAN, unlike the real metal; the moments lower that metal by about 40 meV per Y atom), fcc Cu and O₂ molecules.", "Without a U, r²SCAN can turn an insulating oxide or halide with moments into a metal.", "r²SCAN can give a metal moments that are too large, or that the real one lacks, and can choose the wrong order."], "values": {"formation_energy_eV_per_atom": -1.972, "energy_above_hull_meV_per_atom": 4, "cohesive_energy_eV_per_atom": 5.05, "band_gap_eV": 0.0, "states_at_fermi_level_per_eV_per_atom": 0.18, "unenhanced_sommerfeld_coefficient_mJ_per_K2_per_mol_of_atoms": 0.43, "density_g_per_cm3": 6.28, "volume_Å3_per_atom": 13.34, "magnetic_order": "antiferromagnetic", "kind_of_order_is_decided_in_this_method": true, "net_moment_μB_per_formula_unit": 0.0, "dimensions_of_bonding": 3, "is_polar": false, "nearest_neighbours_Å": {"Cu–O": 1.82, "Y–O": 2.37, "Ba–O": 2.74}, "neighbours": {"Ba1 and Ba2": "10 O at 2.74 to 2.99 Å", "Y": "8 O (2 at 2.37, 4 at 2.40 and 2 at 2.41 Å) [YO₈ cube]", "Cu1 and Cu2": "4 O at 1.82 to 1.93 Å [CuO₄ square, angles 86 to 94°]", "Cu3 and Cu4": "5 O (4 at 1.93 to 1.95 and 1 at 2.27 to 2.30 Å) [CuO₅ square pyramid]", "O1": "2 Cu at 1.93 Å (180° apart) and 4 Ba at 2.85 Å", "O2, O3, O4 and O5": "2 Cu at 1.93 to 1.95 Å (163 to 168° apart), 2 Y at 2.37 to 2.41 Å and 2 Ba at 2.92 to 2.99 Å", "O6": "3 Cu (1 at 1.87 and 2 at 1.92 Å) and 2 Ba at 2.97 Å", "O7 and O8": "2 Cu (1 at 1.82 to 1.85 and 1 at 2.27 to 2.30 Å) (180° apart) and 4 Ba at 2.74 Å"}, "shortest_distances_of_other_pairs_Å": {"Cu–Cu": 2.78, "Y–Cu": 3.19, "Ba–Cu": 3.38, "Ba–Y": 3.66, "Ba–Ba": 3.84, "Y–Y": 3.84}, "lowest_mixture_of_other_formulas": [{"formula": "Ba2YCu4O8", "space_group": "Cmmm", "share_of_atoms": 0.774, "formation_energy_eV_per_atom": -1.899, "structure_is_from": "the Materials Project"}, {"formula": "Ba2Cu3O6", "space_group": "P2/m", "share_of_atoms": 0.087, "formation_energy_eV_per_atom": -1.609, "structure_is_from": "Alexandria"}, {"formula": "BaY2CuO5", "space_group": "Pnma", "share_of_atoms": 0.071, "formation_energy_eV_per_atom": -2.987, "structure_is_from": "the Materials Project"}, {"formula": "Ba4YCu3O9", "space_group": "Pm-3n", "share_of_atoms": 0.068, "formation_energy_eV_per_atom": -2.271, "structure_is_from": "the Materials Project"}], "energy_above_that_mixture_meV_per_atom": 4}, "structure": {"cell": {"a": 3.84, "b": 50.341, "c": 3.864}, "sites": [["Ba", "4i", 0, 0.042, 0], ["Ba", "4i", 0, 0.188, 0], ["Y", "4i", 0, 0.1152, 0], ["Cu", "2c", 0.5, 0, 0.5], ["Cu", "4j", 0, 0.27, 0.5], ["Cu", "4j", 0, 0.3518, 0.5], ["Cu", "4j", 0, 0.4182, 0.5], ["O", "2b", 0.5, 0, 0], ["O", "4i", 0, 0.3558, 0], ["O", "4i", 0, 0.4125, 0], ["O", "4j", 0, 0.0869, 0.5], ["O", "4j", 0, 0.1434, 0.5], ["O", "4j", 0, 0.2328, 0.5], ["O", "4j", 0, 0.3061, 0.5], ["O", "4j", 0, 0.4632, 0.5]], "relaxed_in": "r²SCAN", "before_relaxation": {"source": "a calculated one from the Materials Project", "space_group": "Cmmm", "cell": {"a": 3.884, "b": 51.219, "c": 3.913}, "sites": [["Ba", "4i", 0, 0.042, 0], ["Ba", "4i", 0, 0.1885, 0], ["Y", "4i", 0, 0.1152, 0], ["Cu", "2c", 0.5, 0, 0.5], ["Cu", "4j", 0, 0.2701, 0.5], ["Cu", "4j", 0, 0.3513, 0.5], ["Cu", "4j", 0, 0.4184, 0.5], ["O", "2b", 0.5, 0, 0], ["O", "4i", 0, 0.3557, 0], ["O", "4i", 0, 0.412, 0], ["O", "4j", 0, 0.0867, 0.5], ["O", "4j", 0, 0.1426, 0.5], ["O", "4j", 0, 0.2332, 0.5], ["O", "4j", 0, 0.3062, 0.5], ["O", "4j", 0, 0.4633, 0.5]]}}, "notes_on_the_results": {"notes": ["Through its 10 O, Ba1 shares faces with 4 Ba, 1 Y and 4 Cu, edges with 1 Ba and 4 Cu, and corners with 6 Ba and 4 Y. Through its 10 O, Ba2 shares faces with 4 Ba, 1 Y and 4 Cu, edges with 4 Cu, and corners with 4 Ba, 4 Y and 2 Cu. Through its 8 O, Y shares faces with 2 Ba, edges with 4 Y and 8 Cu, and corners with 8 Ba. Through its 4 O, Cu1 shares edges with 8 Ba, and corners with 4 Cu (Cu–O–Cu 180°). Through its 4 O, Cu2 shares edges with 4 Ba and 2 Cu, and corners with 2 Ba and 3 Cu (Cu–O–Cu 172 to 180°). Through their 5 O, Cu3 and Cu4 each share faces with 4 Ba, edges with 4 Y, and corners with 5 Cu (Cu–O–Cu 163 to 180°)."]}, "run_times": {"relaxation_and_ground_state": ["The learned potential PET-MAD, first guess at the structure, which DFT may not use (28 atoms): 15 s on 4 vCPUs (AMD EPYC).", "r²SCAN single point, 23 runs: from 14 s (28 atoms, 140 k-points, light settings) to 3.4 min (56 atoms, 128 k-points, spin-polarised) on 16 vCPUs, summing to 23 min.", "r²SCAN relaxation, 6 runs (5 steps): from 50 s (28 atoms, 240 k-points) to 2.8 min (28 atoms, 160 k-points, spin-polarised) on 16 vCPUs, summing to 8.8 min.", "r²SCAN single point with band energies (56 atoms, 128 k-points, bands at 86 k-points, spin-polarised): 5.5 min on 16 vCPUs (Intel Xeon).", "Together these used 9.9 vCPU-hours."]}}